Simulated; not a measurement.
{"formula": "Fe4Pd15Te", "space_group": "P4/mmm", "property": "magnetic ground state among collinear orders", "method": {"name": "r²SCAN", "program": "dft", "known_error": "On metals of V to Ni other than oxides and halides in our tests, it told rightly whether a magnet has a net moment or is an antiferromagnet in 82 of 96, made strong magnets' net moments 14% too large on average, and gave moments to 13 of 22 that have no magnetic order. Its competing phases and elements may have used any of our builds. Put on one zero, their energies agreed within 0.13 meV per atom in nine of ten, but about one magnetic run in fifty ended in another state."}, "notes": ["The moments are spins alone, and a site's is that within a sphere whose radius is about 0.4 of its atom's shortest bond.", "A label such as Fe1 counts that element's sites, in the structure's order.", "The values with spin–orbit coupling rest on a further run, with no atom moved and the spins started along c. All the others leave it out.", "Moments that are too large can reverse the polarisation's sign, as they do in iron.", "In our tests r²SCAN made most magnetic metals' net moments too large, a few by over half. A weak moment can be several times too large, and even a large one may not be real."], "caution": "Some of these results are doubtful; see the notes after them.", "structure": {"cell": {"a": 3.899, "c": 19.558}, "sites": [["Fe", "2g", 0, 0, 0.2074], ["Fe", "2g", 0, 0, 0.4023], ["Pd", "1c", 0.5, 0.5, 0], ["Pd", "2e", 0, 0.5, 0.5], ["Pd", "2h", 0.5, 0.5, 0.2081], ["Pd", "2h", 0.5, 0.5, 0.4027], ["Pd", "4i", 0, 0.5, 0.1112], ["Pd", "4i", 0, 0.5, 0.3056], ["Te", "1a", 0, 0, 0]], "relaxed_in": "r²SCAN", "starting_structure": "a calculated one from the Alexandria database"}, "values": {"magnetic_order": "ferromagnetic", "kind_of_order_is_decided_in_this_method": false, "net_moment_μB_per_formula_unit": 18.11, "magnetisation_T": 0.71, "site_moments_μB": {"Fe1": 3.59, "Fe2": 3.57, "Pd1": 0.05, "Pd2": 0.35, "Pd3": 0.31, "Pd4": 0.36, "Pd5": 0.23, "Pd6": 0.35}, "spin_polarisation_at_fermi_level_percent": -57, "with_spin_orbit": {"sizes_of_spin_moments_μB": {"Fe": 3.57, "Pd": {"from": 0.04, "to": 0.35}}, "net_spin_moment_μB_per_formula_unit": 17.87}, "without_it_on_the_same_k_points": {"sizes_of_spin_moments_μB": {"Fe": 3.58, "Pd": {"from": 0.05, "to": 0.36}}, "net_spin_moment_μB_per_formula_unit": 17.96}, "list_of_orders": [{"order": "spins opposed in none of the Fe1–Fe2 pairs at 3.81 Å, none of the Fe2–Fe2 pairs at 3.82 Å and all of the Fe1–Fe1 pairs at 8.11 Å", "energy_meV_per_magnetic_atom": -1.9}, {"order": "parallel spins", "energy_meV_per_magnetic_atom": 0}, {"order": "spins opposed in half of the Fe1–Fe2 pairs at 3.81 Å, none of the Fe2–Fe2 pairs at 3.82 Å and all of the Fe1–Fe1 pairs at 8.11 Å", "energy_meV_per_magnetic_atom": 31}, {"order": "spins opposed in all of the Fe1–Fe2 pairs at 3.81 Å, all of the Fe2–Fe2 pairs at 3.82 Å and none of the Fe1–Fe1 pairs at 8.11 Å", "energy_meV_per_magnetic_atom": 54}]}, "ground_state": {"method": "r²SCAN", "program": "dft", "energy_above_hull_meV_per_atom": 32}, "notes_on_the_results": {"notes": ["By their coarse meshes of k-points, the list's energies can be several meV off.", "The polarisation is averaged over about 0.1 eV, and is negative since it favours the minority spin.", "The magnetic order is undecided, since the lowest states are too close to rank with confidence. One of them has opposed spins and no net moment, and the values are for another. The pairs that Te bridges at over 140° are Pd–Te–Pd at 5.84 Å (180°).", "This is the lowest state found from 29 collinear starts. The list's distances and energies, per Fe, are from rougher runs with fewer k-points, on the structure relaxed from parallel spins. With the full k-points, and relaxed only where that promised a gain, the best other state lies 1.1 meV per Fe higher. The list leaves out further states, from +36 up."]}}